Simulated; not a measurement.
{"material": "amorphous SiO₂/largely crystalline HfO₂ with an oxide layer of 75% Ti and 25% Li", "family": "dipole layers between amorphous silica and largely crystalline hafnia", "design": {"dopant": "Li", "codopant": "Ti", "share": 75}, "added_cations_1e14_per_cm2": {"Li": 1.81, "Ti": 5.44}, "method": "Learned potentials made this structure. NEP89 quenched the two films, and PET-MAD relaxed them, and then, with every mass set to 25 u, melted the middle of the stack at 5000 K, held it at 3200 K for 4.5 ps, cooled it to 1400 K in 9 ps and then to 100 K, and relaxed it. r²SCAN at 500 eV (PAW, Γ point, dipole correction) then relaxed it for up to 12 steps, towards 0.12 eV/Å. Atoms tagged 0 stayed where the potentials put them, and those tagged 2 moved as one body. The undoped stacks' and crystalline oxides' values were calculated beforehand in the DFT code, with the same PAW files. A threshold shift is the vacuum step of a blank, which is the same stack with a layer of HfO₂, less this stack's.", "check_against_measurements": "This method missed its check: for six elements, differences between mean shifts were 0.32 V off, where 0.25 was allowed and predicting no change gives 0.44. That supports a large change's direction, and not its size. The other quantities are unchecked. No measured shift was compared for Li. Measured with Ti alone, in other stacks: about +0.25 V for 1 nm of its oxide (Maeng et al., Applied Physics Letters 96, 082905, 2010).", "limits": "There is no silicon channel, gate metal or fixed charge, and the layer was put at the interface by hand. The potentials have no explicit long-range electrostatics. PET-MAD's energies favour large dipoles more than r²SCAN's do, so it probably exaggerates differences between layers. The slab's free faces can set its gap. The melt's height is fixed by an assumed volume for each oxide, which the added thickness mostly repeats.", "note": "This is one small glass. Its step scatters from glass to glass by 0.6 to 1.2 V, depending on the layer, so only the mean of many is a prediction. A state's shares are as the DFT code divides it among the atoms, and another division would give other shares.", "zero_of_the_shifts": "The blank only adds HfO₂ to HfO₂, which should shift nothing, yet its vacuum step lies 0.26 ± 0.05 V from that of the stack with no layer, for an unknown cause. So the zero of these shifts is unsure by about that much, and those from the blank were mostly more negative than the measured ones.", "threshold_shift_of_all_cells_V": {"mean": -0.454, "standard_error": 0.077, "cells": 128, "mean_from_the_stack_with_no_layer": -0.189}, "r2SCAN": {"vacuum_step_hafnia_less_silica_eV": -1.125, "slab_gap_eV": 2.683, "highest_filled_state_shares": {"O": 0.95, "Si": 0.0, "Hf": 0.05, "Ti": 0.0, "Li": 0.0}, "lowest_empty_state_shares": {"O": 0.19, "Si": 0.0, "Hf": 0.05, "Ti": 0.75, "Li": 0.0}, "threshold_shift_V": 0.035, "largest_force_left_eV_per_angstrom": 0.108, "dopants": {"Li": {"effective_coordination_number": 3.59, "oxygen_bond_angstrom": 2.019, "share_of_its_oxygens_on_Si": 0.5, "share_of_its_oxygens_on_Hf": 0.88}, "Ti": {"effective_coordination_number": 4.61, "oxygen_bond_angstrom": 1.88, "share_of_its_oxygens_on_Si": 0.24, "share_of_its_oxygens_on_Hf": 0.72}}, "Si_O_Si_bridges": 41, "oxygens_on_one_Si": 14, "O_O_bonds": 0}, "structure_from_the_learned_potentials": {"cell_angstrom": [10.5, 10.5, 29.0], "elements": "O O O Si O O Si Si O O O O O O Si O O Si Si O O O Si O O Si Si Si Si O O O Si Si O O O O O O O O O Si O Si O O O O O O Si Si Si O Si O Si O Si O O Si O Si Si O O O O O O O Hf Hf O O O Hf O O O Hf O Hf Hf O O O O Hf O Hf O O Hf O Hf O Hf O O Hf O Hf O O O O O O Hf O O O O Hf Hf Hf O O O O O Hf O Hf O O O Hf Hf Hf O O Hf O Hf O O O O O O Ti O O O O Li Ti O Ti O O Ti O O Li O Ti O Ti O", "tags": "010101000100110001111001111100000010100001110011001100111000000011110011212111122111122221111111211112222122122221112211222111121211211221221121111111111111111111111", "positions_angstrom": [[1.491, 1.993, 9.016], [2.551, 4.324, 10.423], [9.067, 2.102, 5.51], [5.264, 5.609, 13.59], [9.126, 8.83, 7.668], [2.159, 5.409, 12.709], [10.117, 4.784, 8.392], [3.852, 3.66, 6.679], [1.049, 8.034, 7.734], [4.375, 8.736, 10.709], [8.272, 7.332, 5.667], [5.706, 0.946, 8.237], [7.254, 2.18, 9.907], [0.354, 10.118, 9.216], [5.2, 6.271, 7.293], [8.322, 10.027, 5.472], [3.523, 3.583, 8.239], [0.718, 0.968, 9.991], [1.569, 3.943, 13.17], [0.146, 3.836, 12.427], [8.13, 8.365, 11.546], [2.605, 4.09, 5.766], [10.39, 8.672, 8.67], [1.668, 0.591, 11.276], [9.648, 6.286, 12.064], [7.894, 4.634, 15.036], [7.449, 9.834, 11.605], [9.662, 4.766, 11.544], [1.323, 4.971, 6.141], [8.034, 4.657, 5.864], [4.728, 7.453, 6.288], [4.507, 6.543, 8.741], [7.152, 0.854, 8.988], [3.943, 8.838, 6.583], [2.757, 6.934, 10.512], [4.949, 4.838, 6.589], [10.108, 4.763, 9.98], [9.481, 3.463, 7.688], [6.614, 1.457, 5.791], [8.233, 0.871, 7.769], [0.058, 4.29, 5.402], [7.222, 10.102, 9.994], [8.237, 0.646, 12.203], [3.828, 7.842, 9.488], [1.112, 4.947, 7.769], [1.286, 8.006, 6.122], [9.931, 1.79, 10.463], [3.667, 2.039, 10.426], [4.82, 10.1, 6.157], [6.773, 6.34, 7.554], [6.827, 5.105, 13.843], [10.196, 7.763, 9.987], [9.26, 3.594, 6.07], [5.319, 1.043, 6.647], [2.759, 2.996, 9.489], [4.612, 5.441, 12.047], [2.992, 1.469, 11.786], [9.29, 6.03, 7.752], [9.034, 8.709, 6.043], [0.013, 8.662, 5.394], [8.076, 6.075, 6.671], [2.578, 8.879, 5.733], [1.52, 6.485, 5.644], [8.101, 0.973, 6.146], [9.074, 5.74, 15.185], [3.094, 5.536, 11.365], [9.603, 7.794, 11.51], [10.5, 8.813, 12.379], [3.565, 8.89, 8.162], [4.25, 2.17, 6.25], [6.282, 9.624, 12.63], [8.275, 3.97, 11.726], [6.749, 5.318, 22.9], [6.972, 3.668, 19.538], [4.037, 5.556, 23.0], [3.138, 9.749, 18.628], [2.432, 8.912, 13.281], [0.718, 1.946, 17.056], [0.931, 0.957, 14.712], [4.153, 1.653, 23.039], [8.061, 0.204, 23.042], [7.704, 9.836, 18.235], [5.05, 5.302, 18.02], [9.26, 8.579, 19.227], [4.272, 7.812, 19.195], [6.818, 7.246, 22.214], [1.255, 3.512, 21.431], [5.115, 7.268, 23.433], [10.334, 3.436, 23.019], [10.232, 10.284, 19.224], [1.142, 5.922, 17.22], [7.194, 1.543, 18.712], [5.082, 7.25, 13.854], [0.272, 5.302, 18.986], [8.033, 1.329, 20.607], [2.134, 5.846, 19.849], [9.411, 9.026, 22.835], [2.057, 8.335, 18.065], [3.134, 6.533, 18.217], [9.325, 10.153, 15.35], [0.749, 9.436, 14.124], [7.877, 8.004, 23.606], [8.164, 6.129, 21.069], [9.027, 5.055, 22.594], [5.544, 1.902, 21.606], [2.338, 2.175, 15.815], [2.567, 2.062, 21.958], [4.747, 5.343, 21.185], [9.078, 5.377, 17.95], [2.183, 4.968, 22.437], [2.832, 10.445, 23.199], [8.336, 8.959, 21.125], [6.239, 3.824, 21.452], [0.004, 7.199, 19.81], [3.147, 9.538, 20.813], [3.171, 0.612, 16.965], [10.11, 6.715, 23.08], [4.026, 8.882, 22.669], [5.973, 8.766, 19.053], [4.403, 9.163, 12.742], [4.484, 3.603, 23.514], [5.345, 10.463, 23.16], [7.872, 3.243, 22.498], [3.736, 7.004, 16.295], [9.334, 8.093, 17.207], [7.124, 5.371, 18.402], [3.013, 3.762, 16.914], [9.238, 1.748, 22.376], [0.553, 7.778, 15.153], [0.059, 0.298, 22.987], [7.292, 7.303, 18.962], [4.928, 3.836, 16.522], [6.681, 0.063, 21.534], [9.615, 1.621, 15.776], [5.831, 0.213, 19.626], [2.73, 7.296, 22.895], [1.54, 0.166, 21.466], [8.891, 1.764, 17.695], [1.146, 6.773, 21.688], [5.651, 8.717, 21.266], [0.142, 1.736, 20.922], [10.402, 5.024, 21.071], [0.688, 8.742, 21.802], [4.578, 9.674, 14.881], [4.0, 0.576, 12.573], [4.973, 0.601, 16.164], [0.867, 3.394, 19.338], [1.992, 0.826, 19.394], [4.939, 9.423, 17.409], [5.674, 2.136, 17.491], [2.56, 5.296, 15.52], [10.175, 6.722, 16.29], [1.478, 3.817, 14.761], [8.404, 2.204, 11.265], [6.809, 7.984, 16.051], [4.351, 2.092, 15.264], [0.368, 1.514, 18.883], [8.58, 3.135, 14.936], [2.5, 2.699, 12.712], [1.756, 8.57, 11.531], [6.967, 4.626, 16.424], [5.005, 8.057, 15.638], [4.458, 4.816, 14.749], [7.91, 9.406, 16.379], [6.855, 0.336, 15.982]]}, "structure_after_r2SCAN": {"cell_angstrom": [10.5, 10.5, 29.0], "elements": "O O O Si O O Si Si O O O O O O Si O O Si Si O O O Si O O Si Si Si Si O O O Si Si O O O O O O O O O Si O Si O O O O O O Si Si Si O Si O Si O Si O O Si O Si Si O O O O O O O Hf Hf O O O Hf O O O Hf O Hf Hf O O O O Hf O Hf O O Hf O Hf O Hf O O Hf O Hf O O O O O O Hf O O O O Hf Hf Hf O O O O O Hf O Hf O O O Hf Hf Hf O O Hf O Hf O O O O O O Ti O O O O Li Ti O Ti O O Ti O O Li O Ti O Ti O", "tags": "010101000100110001111001111100000010100001110011001100111000000011110011212111122111122221111111211112222122122221112211222111121211211221221121111111111111111111111", "positions_angstrom": [[1.491, 1.993, 9.016], [2.432, 4.334, 10.357], [9.067, 2.102, 5.51], [5.11, 5.569, 13.465], [9.126, 8.83, 7.668], [2.053, 5.416, 12.631], [10.117, 4.784, 8.392], [3.852, 3.66, 6.679], [1.049, 8.034, 7.734], [4.356, 8.709, 10.67], [8.272, 7.332, 5.667], [5.706, 0.946, 8.237], [7.238, 2.168, 9.924], [0.38, 10.097, 9.23], [5.2, 6.271, 7.293], [8.322, 10.027, 5.472], [3.523, 3.583, 8.239], [0.698, 0.974, 9.982], [1.491, 3.935, 13.092], [0.079, 3.784, 12.341], [8.027, 8.3, 11.493], [2.605, 4.09, 5.766], [10.39, 8.672, 8.67], [1.645, 0.624, 11.264], [9.597, 6.272, 12.044], [7.704, 4.548, 14.888], [7.394, 9.795, 11.586], [9.589, 4.757, 11.514], [1.323, 4.971, 6.141], [8.034, 4.657, 5.864], [4.728, 7.453, 6.288], [4.507, 6.543, 8.741], [7.152, 0.854, 8.988], [3.943, 8.838, 6.583], [2.678, 6.947, 10.438], [4.949, 4.838, 6.589], [10.069, 4.768, 9.969], [9.481, 3.463, 7.688], [6.614, 1.457, 5.791], [8.233, 0.871, 7.769], [0.058, 4.29, 5.402], [7.197, 10.087, 9.975], [8.204, 0.591, 12.195], [3.799, 7.83, 9.458], [1.112, 4.947, 7.769], [1.286, 8.006, 6.122], [9.875, 1.753, 10.417], [3.661, 2.084, 10.421], [4.82, 10.1, 6.157], [6.773, 6.34, 7.554], [6.661, 5.06, 13.701], [10.145, 7.737, 9.954], [9.26, 3.594, 6.07], [5.319, 1.043, 6.647], [2.736, 3.003, 9.472], [4.508, 5.403, 11.912], [2.975, 1.488, 11.764], [9.29, 6.03, 7.752], [9.034, 8.709, 6.043], [0.013, 8.662, 5.394], [8.076, 6.075, 6.671], [2.578, 8.879, 5.733], [1.52, 6.485, 5.644], [8.101, 0.973, 6.146], [8.894, 5.641, 15.021], [2.988, 5.54, 11.285], [9.514, 7.766, 11.457], [10.392, 8.831, 12.282], [3.565, 8.89, 8.162], [4.25, 2.17, 6.25], [6.223, 9.586, 12.611], [8.205, 3.965, 11.689], [6.398, 5.107, 22.688], [6.683, 3.456, 19.355], [3.686, 5.344, 22.788], [2.855, 9.575, 18.449], [2.322, 8.931, 13.168], [0.458, 1.848, 16.893], [0.71, 0.949, 14.552], [3.803, 1.442, 22.827], [7.71, -0.007, 22.83], [7.449, 9.67, 18.057], [4.86, 5.201, 17.848], [8.983, 8.393, 19.039], [3.985, 7.665, 18.974], [6.468, 7.035, 22.002], [0.904, 3.3, 21.219], [4.765, 7.057, 23.221], [9.984, 3.225, 22.807], [9.964, 10.087, 19.082], [0.912, 5.786, 17.029], [6.931, 1.351, 18.524], [4.896, 7.199, 13.726], [0.024, 5.111, 18.766], [7.704, 1.12, 20.412], [1.846, 5.692, 19.647], [9.061, 8.815, 22.623], [1.78, 8.178, 17.856], [2.891, 6.338, 18.029], [9.136, 10.046, 15.202], [0.636, 9.411, 14.022], [7.527, 7.793, 23.394], [7.813, 5.917, 20.857], [8.676, 4.844, 22.382], [5.193, 1.691, 21.394], [2.103, 2.153, 15.726], [2.217, 1.851, 21.746], [4.396, 5.132, 20.973], [8.832, 5.189, 17.767], [1.832, 4.757, 22.225], [2.481, 10.234, 22.987], [7.985, 8.748, 20.913], [5.888, 3.613, 21.24], [-0.314, 6.98, 19.611], [2.794, 9.325, 20.608], [2.926, 0.519, 16.799], [9.76, 6.504, 22.868], [3.676, 8.671, 22.457], [5.702, 8.58, 18.832], [4.324, 9.152, 12.677], [4.134, 3.392, 23.302], [4.994, 10.252, 22.948], [7.521, 3.032, 22.286], [3.491, 6.867, 16.118], [9.101, 7.961, 17.014], [6.915, 5.206, 18.282], [2.825, 3.727, 16.817], [8.888, 1.536, 22.164], [0.397, 7.718, 14.988], [-0.292, 0.087, 22.775], [7.049, 7.152, 18.746], [4.734, 3.747, 16.351], [6.33, -0.148, 21.322], [9.382, 1.511, 15.602], [5.53, 0.023, 19.398], [2.379, 7.085, 22.683], [1.19, -0.045, 21.254], [8.652, 1.59, 17.536], [0.796, 6.562, 21.476], [5.301, 8.506, 21.054], [-0.207, 1.546, 20.703], [10.055, 4.806, 20.837], [0.338, 8.531, 21.59], [4.383, 9.61, 14.757], [3.993, 0.58, 12.518], [4.718, 0.539, 16.034], [0.606, 3.202, 19.138], [1.701, 0.65, 19.19], [4.656, 9.28, 17.212], [5.422, 2.011, 17.313], [2.416, 5.312, 15.32], [10.005, 6.641, 16.093], [1.329, 3.826, 14.674], [8.378, 2.178, 11.286], [6.56, 7.87, 15.914], [4.098, 2.026, 15.128], [0.076, 1.337, 18.696], [8.368, 3.043, 14.756], [2.467, 2.715, 12.684], [1.644, 8.54, 11.461], [6.764, 4.502, 16.263], [4.756, 7.983, 15.542], [4.289, 4.739, 14.585], [7.687, 9.291, 16.195], [6.633, 0.23, 15.855]]}, "run_times": ["melt and quench of 2 cells with the learned potential PET-MAD, 64 runs (165 atoms): 2,270 to 5,485 s each on 4 vCPUs (AMD EPYC, Intel Xeon).", "r²SCAN relaxation, 128 runs (165 atoms): 124 to 843 s each on 16 vCPUs (AMD EPYC, Intel Xeon).", "HSE06 single point, 4 runs (165 atoms): 485 to 1,230 s each on 16 vCPUs (AMD EPYC, Intel Xeon)."]}